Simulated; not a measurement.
{"formula": "HfSe5", "space_group": "Cmcm", "property": "orbital make-up of the electronic states", "method": {"name": "r²SCAN+rVV10, with Löwdin's projections of the states", "program": "our DFT code", "known_error": "In our tests on 61 crystals, our DFT code and VASP agreed within 0.05 eV on a centre and 1 point on a share nine times in ten, but another choice of orbitals often changes a share by 10 to 60% of itself, and typically moves a centre by 0.1 eV, or by 0.3 for an early metal's d and 0.7 for a metal's p."}, "notes": ["Our DFT code projects the states on free atoms' orbitals, made orthogonal by Löwdin's method, and our own script averages over energy, so counts and shares are approximate.", "A shell's centre is the mean energy of the middle 80% of its filled states, over all its element's atoms, and its marks are the means around their 10% and 90% points. Its count includes its share of the bonds, so a formally empty shell has one too.", "Energies are from the Fermi level, and states are counted down to −17 eV. A shell may have gaps between its marks, so its centre is a mean and needn't be a level. Weight in a distant band can pull a mark far out, and the centre too.", "Densities of states are of both spins, and are converged to about 5%, except beside narrow peaks and in dips. Those at the Fermi level are averaged over about 0.1 eV, so beside a steep edge they take in its tail.", "The rest of the states lies in shells that aren't named, such as most elements' outer s, or in no orbital, as between the atoms. Most metals' empty p shells aren't projected on, so their neighbours' counts and shares take in part of that weight.", "These states are calculated without spin–orbit coupling, which would split Hf 5d and Se 4p.", "The remaining notes are on the crystal's structure and ground state.", "The ground state's two gaps alone don't show whether spin–orbit coupling has inverted the bands."], "caution": "The crystal's structure or ground state is in some doubt; see the notes after the results.", "structure": {"cell": {"a": 3.679, "b": 13.747, "c": 12.333}, "sites": [["Hf", "4c", 0, 0.178, 0.25], ["Se", "4c", 0, 0.8235, 0.25], ["Se", "8f", 0, 0.2829, 0.0606], ["Se", "8f", 0, 0.4382, 0.6536]], "relaxed_in": "r²SCAN+rVV10", "starting_structure": "a calculated one from the Open Quantum Materials Database"}, "values": {"filled_shells": {"Hf 5d": {"electrons_per_atom": 2.9, "centre_eV": null, "lower_mark_eV": null, "upper_mark_eV": -1.5}, "Se 4p": {"electrons_per_atom": 4.2, "centre_eV": -3.53, "lower_mark_eV": -6.5, "upper_mark_eV": -1.5}}, "states_at_the_fermi_level_per_eV_per_atom": 0.004, "mean_states_per_eV_per_atom_in_ranges_from_the_fermi_level": {"−1.5 to 0 eV": 0.29, "−0.3 to 0 eV": 0.008, "0 to 0.3 eV": 0.023, "0 to 1.5 eV": 0.3}, "shares_at_the_fermi_level_percent": {"Se 4p": 84, "Hf 5d": 4, "the rest": 11}, "states_at_the_fermi_level_per_eV_per_atom_of_its_element": {"Hf 5d": 0.001, "Se 4p": 0.004}}, "ground_state": {"method": "r²SCAN+rVV10", "program": "our DFT code", "energy_above_hull_meV_per_atom": 29, "magnetic_order": "none"}, "notes_on_the_results": {"notes": ["Part of Hf 5d lies far down, among the s bands, which pull its lower mark down to −12.2 eV, and can pull its centre too, which comes out at −3.95 eV, so neither is given as a value.", "Within 1.5 eV of the Fermi level the density of states, per eV and atom and averaged over about 0.1 eV, is highest (0.79) at the lower end of that range. Unaveraged, it is under 0.002, as in a gap or a very light band, from about −0.17 to +0.13 eV.", "The remaining notes are on the crystal's structure and ground state.", "The ground state's bands, in r²SCAN+rVV10, touch or overlap only slightly, and that functional can close a real gap."]}, "run_times": {"this_property": ["Our DFT code, r²SCAN+rVV10 single point with density of states (12 atoms, 192 k-points, 2,166-point k-mesh for the density of states): 69 s on 16 vCPUs (AMD EPYC)."]}}